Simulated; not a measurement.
{"formula": "Sr6ScGa(BO3)6", "space_group": "R-3", "property": "surface energy and band edges", "of": {"face": "(3 1 -4 2)", "termination": "2 O, with Sr2B3O4 at 0.30 Å beneath it as cut"}, "method": {"name": "r²SCAN on a slab, with HSE06 for the band edges that are marked so", "program": "dft", "known_error": "In our tests on ten faces, ionisation energies were on average 0.4 eV off in HSE06 and 0.8 in r²SCAN, and up to 1.1 and 1.7 too low (MgO), and seven faces' affinities 0.3 and 0.4 eV off on average, and up to 0.9 and 1.2; the surface energy is untested."}, "notes": ["The band edges are the crystal's own, and leave out the face's states in the gap.", "The cut breaks 18.0 Sr–O (2.53 to 2.79 Å), 2.6 B–O (1.36 to 1.39 Å), 1.3 Ga–O (1.98 Å) and 1.3 Sc–O (2.13 Å) bonds per nm², for the two new faces together.", "The slab is bare and stoichiometric. A learned potential (PET-OMat) chose its cut and starting positions, from which r²SCAN relaxed it, with its middle held. A reconstruction may have been missed.", "The remaining notes are on the crystal's structure and ground state.", "The gap in r²SCAN is typically 20 to 30% too narrow, by our tests."], "caution": "Some of these results are doubtful; see the notes after them.", "values": {"surface_energy_J_per_m2": 1.17, "ionisation_energy_eV": 6.02, "electron_affinity_eV": 0.67, "ionisation_energy_hse06_eV": 6.84, "electron_affinity_hse06_eV": 0.11, "gap_at_face_eV": 2.71, "filled_surface_states_above_valence_top_eV": 1.53, "empty_surface_states_below_conduction_bottom_eV": 1.11, "tensile_surface_stress_averaged_over_directions_N_per_m": 0.3, "outer_atoms_move_out_from_slab_middle_A": {"O": {"least": -0.26, "greatest": -0.08}}}, "structure": {"cell": {"a": 12.069, "c": 9.051}, "sites": [["Sr", "18f", 0.0404, 0.4721, 0.3053], ["Sc", "3a", 0, 0, 0], ["Ga", "3b", 0, 0, 0.5], ["B", "18f", 0.0559, 0.1883, 0.2367], ["O", "18f", 0.0091, 0.264, 0.188], ["O", "18f", 0.0292, 0.8766, 0.1428], ["O", "18f", 0.0463, 0.157, 0.3853]], "relaxed_in": "r²SCAN", "starting_structure": "a calculated one from the Materials Cloud three-dimensional crystals database, as copied in the data set Massive Atomic Diversity", "slab": {"atoms": 256, "thickness_A": 19.5, "surface_cell": {"a": 7.59, "b": 20.54, "gamma": 91.1}}}, "ground_state": {"method": "r²SCAN", "program": "dft", "energy_above_hull_meV_per_atom": 0, "magnetic_order": "none"}, "notes_on_the_results": {"notes": ["Relaxing forms new B–O bonds of 1.44 Å in place of severed ones.", "The face's states suggest that broken B–O bonds are left dangling, and a face that rebonds can have a far lower energy and other band edges.", "Another cut of this face gives 1.19 J/m²."]}, "run_times": {"this_property": ["The learned potential PET-OMat, first guess at the structure, which DFT may not use (32 atoms): 11 s on 4 vCPUs (AMD EPYC).", "The learned potential PET-OMat, screening and relaxations of candidate slabs, 5 runs: from 13 s (at most 128 atoms) to 16 min (at most 128 atoms, 12 faces) on 16 vCPUs (AMD EPYC), summing to 38 min.", "r²SCAN single point, 16 runs: from 11 s (32 atoms, 128 k-points) to 7.4 min (160 atoms, 36 k-points, cell with vacuum) on 16 vCPUs (AMD EPYC), summing to 24 min.", "r²SCAN single point, 3 runs (32 atoms): from 14 s (54 k-points) to 19 s (36 k-points) on 4 vCPUs (AMD EPYC), summing to 48 s.", "r²SCAN relaxation in a fixed cell, 8 runs (cell with vacuum): from 25 s (64 atoms, 6 k-points, 6 steps) to 4.2 min (256 atoms, 3 k-points, 8 steps) on 16 vCPUs (AMD EPYC), summing to 16 min.", "r²SCAN single point with band energies, 4 runs (cell with vacuum): from 75 s (96 atoms, 9 k-points, bands at 17 k-points) to 6.1 min (256 atoms, 3 k-points, bands at 11 k-points) on 16 vCPUs (AMD EPYC), summing to 19 min.", "r²SCAN single point with band energies (32 atoms, 3×3×3 k-mesh, bands at 1 k-point): 10 s on 4 vCPUs (AMD EPYC).", "HSE06 single point with band energies (32 atoms, 3×3×3 k-mesh, bands at 2 k-points): 29 s on 16 vCPUs (AMD EPYC).", "HSE06 single point, 4 runs (cell with vacuum): from 72 s (64 atoms, 4 k-points) to 4.5 min (160 atoms, 2 k-points) on 16 vCPUs (AMD EPYC), summing to 12 min.", "Together these used 29 vCPU-hours.", "These runs were for 4 cuts of its faces together."]}}